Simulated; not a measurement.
{"formula": "Y6WO12", "space_group": "R-3", "property": "barrier to an ion's migration", "of": {"ion": "Y", "charge": 3, "mechanism": "vacancy", "path": "the easiest"}, "method": {"name": "HSE06 in a supercell, on paths from nudged elastic bands in the learned potential PET-OMat", "program": "The DFT code, with UPET 0.3.1 and ASE 3.30 for the paths", "known_error": "In our tests on 21 barriers of charged defects in insulators, nearly all of them vacancies, HSE06 missed the measured one by 0.16 eV on average and was too low in 17, where r²SCAN missed by 0.13 eV; none of those had a charge of over 2, for which supercells err more."}, "notes": ["The barrier is the least energy, above the lowest form of one isolated vacancy, at which the hops that were found join into an endless path. The energy to make the vacancy, its binding to other defects, and zero-point motion are left out.", "The potential's own values and the size corrections come from structures that the learned potential PET-OMat relaxed and DFT didn't. The potential was trained on PBE, and has no notion of charge.", "Each energy has its own size correction, for the strain between the defect and its periodic copies, which the potential finds in a cell of 171 atoms. By a sum over point charges, the charge's interaction with its copies makes the barrier too high by about 1.6 eV divided by the static permittivity, which wasn't calculated.", "HSE06 samples the supercell's whole zone with one special k-point.", "Within one search, any second potential only recalculates the energies, with no atom moved, and its figures aren't given here.", "The search follows a limited number of forms and hops, and can miss a lower path.", "Fixed settings of the search for hops, unless a run says otherwise: BFGS relaxes the defect's forms to 0.015 eV/Å or for 150 steps, whichever comes first. A band starts with 5 to 9 images between its ends, and has springs of 1 eV/Å² and the improved tangent. FIRE moves it to 0.3 eV/Å or for 25 steps, and then, with its top image climbing and looser limits for the others, to 0.04 eV/Å or for 80 steps. A band that passes a resting place is split there. A top image that hasn't settled is then moved on its own, by BFGS. A hop is given up if its ends relax to other places, if over 0.12 eV/Å is left on its top image, or if an atom jumps over 2.2 Å between images. In a larger cell BFGS relaxes each form and saddle to 0.01 eV/Å or for 110 steps, with a saddle kept from moving along its band. Any band still running 120 minutes into the search is stopped, and so is any relaxation at 180 minutes.", "Fixed settings of DFT's correction of a hop: it takes up to 10 quasi-Newton steps, which start from the potential's force constants and move no atom over 0.2 Å. They end once the next is predicted to change the energy by under 0.02 eV, or 0.06 after the last that is allowed, and that change is added. A saddle whose first forces reach 0.15 eV/Å (rms) is also tested by a step off it, if any step is left. HSE06 takes its own such steps after the semilocal functional's, from that one's geometry and force constants wherever it has settled the cell.", "The values leave out spin–orbit coupling.", "The remaining notes are on the crystal's structure and ground state.", "In a wide-gap oxide of Ti, V, Nb, Ta, Mo or W, the gap in r²SCAN is typically 0 to 15% below the measured edge of absorption, by our tests."], "structure": {"cell": {"a": 9.762, "c": 9.324}, "sites": [["Y", "18f", 0.0419, 0.2545, 0.6439], ["W", "3a", 0, 0, 0], ["O", "18f", 0.0318, 0.2234, 0.4002], ["O", "18f", 0.0374, 0.1824, 0.8878]], "relaxed_in": "r²SCAN", "starting_structure": "a measured one from the Crystallography Open Database"}, "values": {"barrier_eV": 2.55, "path_crosses_the_crystal": "along c", "hops_calculated_in_DFT": [{"between": "two Y sites", "length_Å": 3.59, "saddle_above_the_lowest_form_eV": 2.55}], "neighbours_of_the_moving_ion": {"at_the_limiting_saddle": "4 O at 2.08 to 2.38 Å", "nearest_other_atom_there": "O at 2.56 Å", "nearest_O_there_had_they_not_moved": "1.83 to 2.89 Å", "nearest_O_when_it_is_on_its_lattice_site": "6 at 2.18 to 2.42 Å"}, "size_correction_in_the_barrier_eV": -0.07, "by_the_learned_potential_alone": {"barrier_eV": 2.65, "energies_along_the_limiting_hop_without_size_correction_eV": [0.01, 0.31, 1.37, 2.28, 2.54, 2.72, 2.02, 0.54, 0.02], "limiting_hop_bows_by_Å": 0.8}}, "ground_state": {"method": "r²SCAN", "program": "dft", "energy_above_hull_meV_per_atom": 0, "magnetic_order": "none"}, "notes_on_the_results": {"notes": ["The supercell has 57 atoms and repeats every 9.3 Å, with the crystal's lattice held. The vacancy is made by removing Y³⁺, against a uniform background charge, so no polaron goes with it. A real vacancy may take a lower charge than that. The lattice is r²SCAN's, and HSE06's own could give another barrier. PET-MAD was tried first, but didn't reach the saddle of a hop that might decide the barrier. The potential has no notion of charge, so its own energies may be those of another charge.", "For comparison, r²SCAN by the DFT code puts the limiting saddle 2.63 eV above the same form of the vacancy, with the same correction for the cell's size, where HSE06 has 2.55.", "On the vacancy as r²SCAN had relaxed it, HSE06 found forces of 0.21 eV/Å (rms), and took 1 step, which moved atoms by up to 0.05 Å. On the saddle as r²SCAN had relaxed it, HSE06 found forces of 0.22 eV/Å (rms), and took 2 steps, which moved atoms by up to 0.06 Å.", "PET-OMat learned the oxides and fluorides of W with a Hubbard U."]}, "run_times": {"this_property": ["HSE06 single point, 7 runs: from 12 s (19 atoms, 3×3×3 k-mesh) to 26 s (56 atoms, 1 k-point, charged cell) on 16 vCPUs (AMD EPYC), summing to 2.5 min.", "The learned potential PET-MAD, relaxations and nudged elastic bands for a vacancy's hops (56 atoms, at least 4 paths, minima and saddles relaxed again with 170 atoms): 23 min on 16 vCPUs (AMD EPYC).", "The learned potential PET-OMat, relaxations and nudged elastic bands for a vacancy's hops (56 atoms, at least 4 paths, minima and saddles relaxed again with 170 atoms): 16 min on 16 vCPUs (AMD EPYC).", "The learned potential PET-OMat, finite-difference Hessian to precondition DFT's steps, 2 runs (56 atoms): 25 s each on 4 vCPUs (AMD EPYC).", "r²SCAN single point, 16 runs (56 atoms, 1 k-point, charged cell): 9 to 13 s each on 4 vCPUs (AMD EPYC), summing to 2.8 min.", "Together these used 11 vCPU-hours."]}}